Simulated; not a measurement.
{"formula": "SrNb2O3(PO4)2", "space_group": "R-3m", "property": "surface energy and band edges", "of": {"face": "(1 0 -1 4)", "terminations": ["O, with Sr (out of SrO) at 0.11 Å and O at 0.22 Å beneath it as cut", "O (out of SrO), with O at 1.36 Å beneath it as cut"]}, "method": {"name": "r²SCAN on a slab", "program": "dft"}, "notes": ["The cut isn't flat, but goes round some atoms.", "The cut breaks 8.6 Sr–O (2.73 to 3.05 Å), 3.4 Nb–O (1.88 to 2.06 Å) and 1.7 P–O (1.55 Å) bonds per nm², for the two new faces together.", "The slab's two sides differ, so its energy and stress are their means, and any pair of numbers is in the order of the terminations.", "The slab is bare and stoichiometric. A learned potential (PET-OMat) chose its cut.", "The remaining notes are on the crystal's structure and ground state.", "The gap in r²SCAN is typically 20 to 30% too narrow, by our tests."], "caution": "Some of these results are doubtful; see the notes after them.", "values": {"mean_surface_energy_J_per_m2": null, "ionisation_energy_eV": null, "electron_affinity_eV": null}, "structure": {"cell": {"a": 5.273, "c": 27.755}, "sites": [["Sr", "3a", 0, 0, 0], ["Nb", "6c", 0, 0, 0.127], ["P", "6c", 0, 0, 0.3934], ["O", "6c", 0, 0, 0.3394], ["O", "9d", 0.5, 0, 0.5], ["O", "18h", 0.1591, 0.8409, 0.5868]], "relaxed_in": "r²SCAN", "starting_structure": "a calculated one, made by putting other elements into a structure from the Materials Project or the Crystallography Open Database and relaxing it with the learned potential PET-OMat", "slab": {"atoms": 80, "thickness_A": 19.1, "surface_cell": {"a": 5.27, "b": 11.08, "gamma": 90.0}}}, "ground_state": {"method": "r²SCAN", "program": "dft", "energy_above_hull_meV_per_atom": 32, "magnetic_order": "none"}, "notes_on_the_results": {"notes": ["As cut, the slab has an electric field inside, from a polar cut or from charge that passes between its sides, and it wasn't relaxed. Another termination of this face needn't have one. Such a field tilts a slab's levels, and makes its energy depend on its thickness. So its figures are unreliable, and none is given as a value."], "on_the_method": {"known_error": "None applies, since it gives no value."}}, "run_times": {"this_property": ["The learned potential PET-OMat, first guess at the structure, which DFT may not use (16 atoms): 12 s on 4 vCPUs (Intel Xeon).", "The learned potential PET-OMat, screening and relaxations of candidate slabs, 4 runs (at most 128 atoms): from 6.8 min (1 face) to 20 min (13 faces) on 16 vCPUs (AMD EPYC), summing to 43 min.", "r²SCAN relaxation in a fixed cell, 6 runs (cell with vacuum): from 36 s (64 atoms, 8 k-points, 6 steps) to 9.3 min (160 atoms, 4 k-points, 15 steps) on 16 vCPUs (Intel Xeon), summing to 24 min.", "r²SCAN single point, 15 runs: from 18 s (64 atoms, 6 k-points, cell with vacuum) to 15 min (160 atoms, 36 k-points, cell with vacuum) on 16 vCPUs (Intel Xeon), summing to 42 min.", "r²SCAN single point, 5 runs: from 35 s (32 atoms, 28 k-points) to 98 s (32 atoms, 36 k-points) on 4 vCPUs (Intel Xeon), summing to 4.1 min.", "r²SCAN single point with band energies, 3 runs (cell with vacuum): from 1.7 min (96 atoms, 12 k-points, bands at 18 k-points) to 7.8 min (160 atoms, 4 k-points, bands at 14 k-points) on 16 vCPUs (Intel Xeon), summing to 15 min.", "r²SCAN single point with band energies, 2 runs (16 atoms, bands at 1 k-point): 18 s (49 k-points) and 18 s (32 k-points) on 4 vCPUs (Intel Xeon).", "HSE06 single point with band energies (16 atoms, 49 k-points, bands at 1 k-point): 19 s on 16 vCPUs (Intel Xeon).", "HSE06 single point (64 atoms, 6 k-points, cell with vacuum): 2.3 min on 16 vCPUs (Intel Xeon).", "Together these used 34 vCPU-hours.", "These runs were for 5 cuts of its faces together."]}}